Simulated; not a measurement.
{"formula": "Ca2Rh12Si7", "space_group": "P-3", "property": "electric field gradients and quadrupole couplings", "method": {"name": "r²SCAN", "program": "dft", "known_error": "In our tests on 74 crystals, 83 quadrupole couplings of various elements lay typically 10% from the measured ones, and within 25% four times in five, though small ones can be far off."}, "notes": ["The gradients are for atoms at rest. Vzz is the tensor's principal value of largest size. A coupling is the size of eQVzz/h, for the isotope's tabulated quadrupole moment Q (Stone, IAEA, INDC(NDS)-0833, 2021). A site's number counts its element's sites in the structure's order."], "caution": "Some of these results are doubtful; see the notes after them.", "structure": {"cell": {"a": 9.674, "c": 3.837}, "sites": [["Ca", "2d", "1/3", "2/3", 0.2491], ["Rh", "6g", 0.0612, 0.4417, 0.7484], ["Rh", "6g", 0.1182, 0.2597, 0.245], ["Si", "1a", 0, 0, 0], ["Si", "6g", 0.108, 0.7091, 0.7494]], "relaxed_in": "r²SCAN", "starting_structure": "a calculated one from the Alexandria database"}, "values": {"sites": {"Ca": {"Vzz_1e21_V_per_m2": -0.59, "asymmetry": 0.0, "Vzz_axis": "along c", "isotope": "43Ca", "quadrupole_coupling_size_MHz": 0.579, "highest_NQR_line_MHz": 0.124}, "Rh1": {"Vzz_1e21_V_per_m2": -6.08, "asymmetry": 0.44}, "Rh2": {"Vzz_1e21_V_per_m2": 4.9, "asymmetry": 0.46}, "Si1": {"Vzz_1e21_V_per_m2": 5.35, "asymmetry": 0.0}, "Si2": {"Vzz_1e21_V_per_m2": -1.23, "asymmetry": 0.69}}}, "ground_state": {"method": "r²SCAN", "program": "dft", "energy_above_hull_meV_per_atom": 7, "magnetic_order": "none"}, "notes_on_the_results": {"notes": ["At Rh1, Rh2, Si1 and Si2, a coarser mesh of k-points may change the gradient by up to a quarter, or by 0.04 × 10²¹ V/m² where it is small.", "The remaining notes are on the crystal's structure and ground state.", "The crystal lies 7 meV per atom above another structure of this formula, one built by analogy with a form of Ca₂Rh₁₂As₇, in space group P-6."]}, "run_times": {"this_property": ["r²SCAN single point with electric field gradients, 2 runs (21 atoms): 12 s (648 k-points) and 20 s (325 k-points) on 16 vCPUs."]}}